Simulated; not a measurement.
{"formula": "Sc6Ag5Bi", "space_group": "Immm", "property": "Bader charges", "method": {"name": "r²SCAN, with Bader's analysis of the density", "program": "our DFT code", "known_error": "In our tests on over 100 crystals, our DFT code's and VASP's mean charges of an element differed by 0.01 e in the median, and by about 0.3 e at most, in perchlorates, where our DFT code's match a calculation with all the electrons."}, "notes": ["Sites are numbered by element in the order of the structure's list, and are given only where an element's atoms differ by 0.05 e or more.", "A Bader charge is not an oxidation state: in a salt it's usually smaller, and in an alloy it also counts how the atoms share the space.", "Our own script averages the atoms' charges, and gives any maximum of the density on a bond between two like atoms of a non-metal or metalloid to those atoms.", "Electrons between the atoms, as in an electride, count as an atom's unless the density has a maximum there.", "The values leave out spin–orbit coupling."], "structure": {"cell": {"a": 4.882, "b": 6.904, "c": 14.785}, "sites": [["Sc", "4g", 0, 0.2377, 0], ["Sc", "8l", 0, 0.2554, 0.3287], ["Ag", "2b", 0, 0.5, 0.5], ["Ag", "4i", 0, 0, 0.1656], ["Ag", "4j", 0.5, 0, 0.3261], ["Bi", "2c", 0.5, 0.5, 0]], "relaxed_in": "r²SCAN", "starting_structure": "a calculated one from the Alexandria database"}, "values": {"mean_charges_e": {"Sc": 1.51, "Ag": -1.52, "Bi": -1.51}, "charges_of_unlike_sites_e": {"Ag1": -1.45, "Ag2": -1.61, "Ag3": -1.45}, "mean_basin_volumes_Å3": {"Sc": 12.4, "Ag": 28.0, "Bi": 34.7}}, "ground_state": {"method": "r²SCAN", "program": "our DFT code", "energy_above_hull_meV_per_atom": 49, "magnetic_order": "none"}, "run_times": {"this_property": ["Our DFT code, r²SCAN single point with Bader charges (12 atoms, 360 k-points): 15 s on 16 vCPUs (AMD EPYC)."]}}